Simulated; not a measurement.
{"formula": "Cs3MgBr6", "space_group": "Cmc2_1", "property": "relaxed structure and formation energy", "method": {"name": "r²SCAN+rVV10", "program": "dft"}, "notes": ["A learned potential took the relaxation's first steps, and DFT finished it. No distortion of lower symmetry was looked for, except any that an order of spins or orbitals brings, so the crystal may be unstable against one.", "The hull is built from a list of measured and predicted phases of these elements, in the same method. Most of those were relaxed by a learned potential and then loosely by DFT, which in a few left the potential's cell as it was.", "The states at the Fermi level are averaged over about 0.1 eV.", "A label such as Cs1 counts that element's sites, in the structure's order.", "The formation energy is relative to bcc Cs, hcp Mg and solid Br₂.", "Our list of phases has no other structure of this formula, so none was compared."], "caution": "Some of these results are doubtful; see the notes after them.", "values": {"formation_energy_eV_per_atom": -1.688, "energy_above_hull_meV_per_atom": 105, "cohesive_energy_eV_per_atom": 2.99, "band_gap_eV": 0.0, "states_at_fermi_level_per_eV_per_atom": 0.05, "unenhanced_sommerfeld_coefficient_mJ_per_K2_per_mol_of_atoms": 0.11, "density_g_per_cm3": 3.44, "volume_Å3_per_atom": 43.59, "magnetic_order": "none", "dimensions_of_bonding": 3, "is_polar": true, "nearest_neighbours_Å": {"Mg–Br": 2.5, "Br–Br": 2.93, "Cs–Br": 3.41}, "neighbours": {"Cs1": "7 Br at 3.41 to 3.76 Å", "Cs2": "9 Br (6 at 3.41 to 3.78 and 3 at 4.52 to 4.74 Å) and 2 Mg at 4.30 and 4.53 Å [2 more Br at 5.44 to 5.58 Å]", "Mg": "5 Br (3 at 2.50, 1 at 2.52 and 1 at 3.34 Å) [distorted MgBr₅ trigonal bipyramid]", "Br1": "2 Mg at 2.52 and 3.34 Å and 3 Cs at 3.41 Å", "Br2": "1 Mg at 2.50 Å and 4 Cs (2 at 3.76 and 2 at 4.52 Å)", "Br3": "1 Mg at 2.50 Å and 3 Cs (1 at 3.59, 1 at 3.76 and 1 at 3.78 Å)", "Br4": "2 Br at 2.93 Å (178° apart) and 4 Cs (2 at 3.62, 1 at 3.65 and 1 at 3.66 Å)"}, "lowest_mixture_of_other_formulas": [{"formula": "CsMgBr3", "space_group": "P6_3/mmc", "share_of_atoms": 0.5, "formation_energy_eV_per_atom": -1.908, "structure_is_from": "the Materials Project"}, {"formula": "CsBr", "space_group": "Pm-3m", "share_of_atoms": 0.3, "formation_energy_eV_per_atom": -2.06, "structure_is_from": "the Materials Project"}, {"formula": "CsBr3", "space_group": "Pnma", "share_of_atoms": 0.2, "formation_energy_eV_per_atom": -1.102, "structure_is_from": "the Materials Project"}], "energy_above_that_mixture_meV_per_atom": 105}, "structure": {"cell": {"a": 15.378, "b": 19.381, "c": 5.851}, "sites": [["Cs", "4a", 0, 0.1175, 0], ["Cs", "8b", 0.183, 0.3835, 0.0279], ["Mg", "4a", 0, 0.2942, 0.5576], ["Br", "4a", 0, 0.2892, 0.1274], ["Br", "4a", 0, 0.4217, 0.6199], ["Br", "8b", 0.1398, 0.2325, 0.6351], ["Br", "8b", 0.1582, 0.0012, 0.2649]], "relaxed_in": "r²SCAN+rVV10", "before_relaxation": {"source": "a calculated one from the Alexandria database", "space_group": "Cmc2_1", "cell": {"a": 15.675, "b": 20.38, "c": 6.013}, "sites": [["Cs", "4a", 0, 0.1142, 0], ["Cs", "8b", 0.1812, 0.3757, 0.0306], ["Mg", "4a", 0, 0.2866, 0.571], ["Br", "4a", 0, 0.2804, 0.1538], ["Br", "4a", 0, 0.4082, 0.6448], ["Br", "8b", 0.1373, 0.2277, 0.6644], ["Br", "8b", 0.1656, 0.0011, 0.2676]]}}, "notes_on_the_results": {"notes": ["Through its 5 Br, Mg shares corners with 2 Mg (Mg–Br–Mg 176°). That count leaves out Cs.", "No moments survive from a start with parallel spins.", "In our runs, under 1% of the halogen-rich crystals that began from a measured structure were metals without moments. So the real crystal may distort, split its valences or take moments, and have a gap, though HSE06 seldom opened one in such a metal's own structure."], "on_the_method": {"known_error": "On compounds with a large volume per atom in our tests, it missed measured formation enthalpies by 0.06 eV per atom and volumes by 1.7% on average. Its competing phases and elements may have used any of our builds. Put on one zero, their energies agreed within 0.13 meV per atom in nine of ten, but about one magnetic run in fifty ended in another state."}}, "run_times": {"relaxation_and_ground_state": ["The learned potential PET-MAD, first guess at the structure, which DFT may not use (20 atoms): 13 s on 4 vCPUs (Intel Xeon).", "r²SCAN+rVV10 single point, 2 runs (20 atoms): 39 s (24 k-points, light settings) and 61 s (12 k-points, spin-polarised) on 4 vCPUs (Intel Xeon).", "r²SCAN+rVV10 single point (20 atoms, 24 k-points, spin-polarised, light settings): 18 s on 16 vCPUs (Intel Xeon).", "r²SCAN+rVV10 relaxation, 2 runs (20 atoms): 45 s (40 k-points, 8 steps) and 47 s (120 k-points, 2 steps) on 16 vCPUs (Intel Xeon).", "r²SCAN+rVV10 single point with band energies (20 atoms, 64 k-points, bands at 72 k-points): 72 s on 16 vCPUs (Intel Xeon).", "Together these used 56 vCPU-minutes."]}}